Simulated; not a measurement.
{"step": "CH2NH* → CH2N* + H*", "face": "Ru(0001)", "about": "Part of a network of reactions for the thermal atomic layer deposition of Ru on itself. The slab was cut from the crystal at rev-vdW-DF2's lattice (a = 2.711, c = 4.276 Å), and is 6.4 Å thick, with its lowest 50% of atoms held. In rev-vdW-DF2's tests of this slab with Cl, CO and an adatom, a finer k-mesh than the energies' moved an energy of adsorption by up to 0.01 eV (0.5%), a wider cell (where the site was the same) by 0.01 eV (0.6%), and more held layers by 0.07 eV (3.3%), where the percentages are of those energies' mean size.", "method": "Plane-wave PAW DFT in our DFT code. rev-vdW-DF2 made the structures and vibrations, from starts that learned potentials proposed, and r²SCAN+rVV10, optB88-vdW and RPBE are single points on those structures. optB88-vdW is close kin to rev-vdW-DF2, so their agreement shows little, and RPBE has no dispersion, so it binds large fragments too weakly. A star marks what is adsorbed. Each fragment is alone in its cell on a clean face, where a film that grows is crowded and rough. Energies are electronic, with no zero-point energy unless they say so. The slab is Ru64, with its lowest 32 atoms held, in a cell of 1.02 nm² by 22.5 Å, with a dipole correction. Its k-mesh is 2×2 shifted for structures and 3×3 shifted for energies, which are extrapolated from a Gaussian smearing of 0.2 eV. Each energy had a search for lower electronic states. rev-vdW-DF2's also tested for a magnet, and the other methods have spin only where it found one. Wavenumbers are with the slab held still, so by the reduced mass the stretch of a bond to one of its atoms is too low, by up to about half where that atom is much the lighter. Reactants and products are each at their lowest found, and apart, from runs that aren't among those timed here. Free molecules and solids were relaxed in rev-vdW-DF2 too, in cells and meshes of their own, and each method has one cutoff for them and the slab. Atoms count as bonded within 1.22 times the sum of their covalent radii plus 0.1 Å, and hollows of different stacking aren't told apart.", "search": "The learned potential PET-MAD began 18 scans and 40 guesses with the bonds half made, and refined the lowest, which it also tried at 24 other places. DFT tried 2 of the lowest paths, and a lower one may exist. Moves between sites and conformers are taken to be faster than the step. One calculator jumped between all these structures, which is the likely cause of any warning on its trajectory's energy.", "known_errors": ["Against 15 barriers of small molecules on Ru, Rh, Ir and NiAl, derived from measurements (three are those of functionals that match molecular beams, one of them RPBE), the mean absolute error was 0.41 eV (46% of the mean size) in rev-vdW-DF2, 0.50 (55%) in r²SCAN+rVV10, 0.35 (39%) in optB88-vdW and 0.16 (18%) in RPBE. On average rev-vdW-DF2 put the 7 from the gas 0.56 eV (77%) too low, the 5 splittings on the surface 0.29 eV (31%) too low and the 3 recombinations 0.28 eV (22%) too high. In rev-vdW-DF2, 29 differences between them of over 0.2 eV (0.87 on average) were 58% off, and 86% had the right sign. So rev-vdW-DF2 missed our pass mark (0.2 eV and 25%, with differences under 50% off and 85% right in sign). RPBE met it. Trends between faces are barely tested. No measured case had a halogen, a precursor or a large ligand, or was on Mo or a silicide.", "A random 162 steps were searched again on PET-MAD alone, about three times as hard and from another seed. In rev-vdW-DF2 its top was over 0.1 eV lower (about 14% of a typical barrier) in 24, and that much higher in 11. Only 10 of the lower ones were converged saddles that lead to the products, and those were at most 0.5 eV lower.", "As a test of the program alone, VASP made r²SCAN+rVV10 single points on the same structures for 1099 steps of smaller fragments without spin. Its barriers differed from our DFT code's by a mean 0.004 eV (0.6% of their mean size), and by at most 0.03."], "outcome": "The top is a saddle that was converged on DFT's forces, with a negative curvature along its mode. DFT relaxations from its two sides gave the structures before and after it. Those could stop at 0.05 eV/Å, so either may be a shelf and no true minimum.", "top_above_the_reactants_eV": {"rev-vdW-DF2": 0.73, "r²SCAN+rVV10": 0.69, "optB88-vdW": 0.79, "RPBE": 0.79, "range": "0.10 eV, 13% of their mean size (0.10 eV without RPBE)"}, "top_above_the_free_molecule_eV": {"rev-vdW-DF2": -1.22, "r²SCAN+rVV10": -1.44, "optB88-vdW": -1.07, "RPBE": -0.26, "range": "1.18 eV, 118% of their mean size (0.37 eV without RPBE)", "signs": "agree"}, "reaction_energy_eV": {"rev-vdW-DF2": -0.65, "r²SCAN+rVV10": -0.77, "optB88-vdW": -0.59, "RPBE": -0.59, "range": "0.18 eV, 28% of their mean size (0.18 eV without RPBE)", "signs": "agree"}, "rates": {"about": "By transition-state theory, at kT/h over the highest in free energy of the top and the two sides, with no tunnelling, diffusion or count of equivalent paths. Where two fragments meet, a constant is per site, and is to be multiplied by both coverages. The adsorbate's atoms vibrate harmonically on a rigid slab, with imaginary modes and those under 50 cm⁻¹ raised to that, which understates the entropy of what is loosely bound.", "°C": [200, 300, 400], "forward": {"rev-vdW-DF2_zero_point_change_to_the_top_eV": -0.16, "rev-vdW-DF2_prefactor_over_the_top_at_300_°C_per_s": "1.0e+13", "log10_rate_constant_per_s": {"rev-vdW-DF2": [6.9, 8.0, 8.8], "r²SCAN+rVV10": [7.3, 8.3, 9.1], "optB88-vdW": [6.2, 7.4, 8.3], "RPBE": [6.2, 7.4, 8.3], "range": [1.1, 0.9, 0.8], "range_without_RPBE": [1.1, 0.9, 0.8]}}, "backward": {"rev-vdW-DF2_zero_point_change_to_the_top_eV": -0.03, "rev-vdW-DF2_prefactor_over_the_top_at_300_°C_per_s": "1.2e+13", "log10_rate_constant_per_s": {"rev-vdW-DF2": [-1.4, 1.1, 3.0], "r²SCAN+rVV10": [-2.3, 0.4, 2.4], "optB88-vdW": [-1.5, 1.1, 2.9], "RPBE": [-1.4, 1.2, 3.0], "range": [0.9, 0.8, 0.6], "range_without_RPBE": [0.9, 0.7, 0.6]}}, "from_the_gas": {"about": "Of an ideal gas that is trapped at every collision, and then either leaves or takes this step, on 15 sites a nm².", "collisions_per_site_and_s_at_10_Pa": [15000.0, 14000.0, 13000.0], "log10_chance_per_collision": {"rev-vdW-DF2": [0.0, 0.0, 0.0], "r²SCAN+rVV10": [0.0, 0.0, 0.0], "optB88-vdW": [0.0, 0.0, 0.0], "RPBE": [-1.0, -1.5, -1.9], "range": [1.0, 1.5, 1.9], "range_without_RPBE": [0.0, 0.0, 0.0]}}}, "in_rev-vdW-DF2": {"apart": {"CH2NH*": "C to 1 Ru; N to 2 Ru", "CH2N*": "C to 1 Ru; N to 3 Ru", "H*": "H to 3 Ru"}, "along_the_path": {"before": {"eV_against_the_top_on_the_structures_mesh": -0.62, "parting_N4–H5_Å": 1.02, "bonded": "C to 2 Ru; H to 1 Ru; N to 2 Ru"}, "top": {"eV_against_the_top_on_the_structures_mesh": 0.0, "parting_N4–H5_Å": 1.35, "bonded": "C to 1 Ru; N to 3 Ru; H to 1 Ru"}, "after": {"eV_against_the_top_on_the_structures_mesh": -1.34, "parting_N4–H5_Å": 3.13, "bonded": "C to 1 Ru; N to 3 Ru; H to 3 Ru"}}, "at_the_top": {"bonds_to_the_slab_Å": {"C1–Ru(s)": [2.16], "N4–Ru(s)": [2.04, 2.08, 2.12], "H5–Ru(s)": [1.74]}, "own_bonds_Å": {"C1–H2": 1.09, "C1–H3": 1.09, "C1–N4": 1.4, "N4–H5": 1.35}, "bader_charge_e": -0.5, "bader_charges_e": {"C1": 0.26, "H2": 0.06, "H3": 0.06, "N4": -1.0, "H5": 0.13}, "work_function_eV": {"clean": 5.3, "with_it": 4.85}, "d_band_centre_of_the_bonded_atoms_when_clean_eV": -1.46, "largest_move_of_a_slab_atom_Å": 0.11, "wavenumbers_cm-1": "1105i 174 234 386 397 454 588 652 888 1088 1146 1415 1693 2992 3090", "structure_Å": "C1 0.00 0.00 2.17; H2 0.91 0.23 2.73; H3 -0.95 0.21 2.67; N4 0.02 -1.15 1.38; H5 1.06 -1.91 1.75; Ru(s) 0.05 0.51 0.07; Ru(s) 1.45 -1.89 0.06; Ru(s) -1.36 -1.92 0.08"}}, "notes": ["No barrier was sought between the gas and its adsorbed state."], "run_times": ["a search for a fragment's poses with the learned potential PET-MAD (69 atoms): 102 s on 16 vCPUs (AMD EPYC).", "a search for a step's saddles with the learned potential PET-MAD (69 atoms): 483 s on 16 vCPUs (AMD EPYC).", "rev-vdW-DF2 search for a saddle and its ends in our DFT code, with the learned potential PET-MAD choosing the steps (69 atoms): 408 s on 16 vCPUs (AMD EPYC).", "rev-vdW-DF2 relaxation of a slab in our DFT code (64 atoms): 29 s on 16 vCPUs (AMD EPYC).", "rev-vdW-DF2 single point on a slab in our DFT code, with a search for lower electronic states, 3 runs (64 to 69 atoms): 16 to 310 s each on 16 vCPUs (AMD EPYC).", "r²SCAN+rVV10 single point on a slab in our DFT code, with a search for lower electronic states, 2 runs (64 to 69 atoms): 117 to 130 s each on 16 vCPUs (AMD EPYC).", "optB88-vdW single point on a slab in our DFT code, with a search for lower electronic states, 2 runs (64 to 69 atoms): 32 to 41 s each on 16 vCPUs (AMD EPYC).", "RPBE single point on a slab in our DFT code, with a search for lower electronic states, 2 runs (64 to 69 atoms): 24 to 31 s each on 16 vCPUs (AMD EPYC).", "rev-vdW-DF2 force constants of an adsorbate by finite differences in our DFT code (69 atoms): 377 s on 16 vCPUs (AMD EPYC)."]}